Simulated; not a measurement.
{"formula": "Na4OBr2", "space_group": "I4/mmm", "property": "band gap", "method": {"name": "HSE06, without phonons or spin–orbit coupling, but for the values that name the coupling", "program": "dft", "known_error": "In our tests on 150 semiconductors to which it gave 1 to 4 eV, HSE06 missed the measured gap by 0.3 eV on average, and was up to about 1 eV too narrow in ionic ones."}, "structure": {"cell": {"a": 4.484, "c": 14.853}, "sites": [["Na", "4c", 0, 0.5, 0], ["Na", "4e", 0, 0, 0.1521], ["O", "2a", 0, 0, 0], ["Br", "4e", 0, 0, 0.3495]], "relaxed_in": "r²SCAN", "starting_structure": "a measured one from the Crystallography Open Database"}, "values": {"band_gap_eV": 3.46, "gap_type": "direct", "valence_top_at": "Γ", "conduction_bottom_at": "Γ", "least_direct_gap_eV": 3.46, "band_gap_with_spin_orbit_eV": 3.44}, "ground_state": {"method": "r²SCAN", "program": "dft", "energy_above_hull_meV_per_atom": 1, "band_gap_eV": 2.68, "magnetic_order": "none"}, "notes_on_the_results": {"notes": ["The gap with spin–orbit coupling is HSE06's, less the 0.02 eV that the coupling takes from the gap in r²SCAN on this structure."]}, "run_times": {"this_property": ["HSE06 single point with band energies (7 atoms, 75 k-points, bands at 4 k-points): 16 s on 16 vCPUs (AMD EPYC).", "r²SCAN+SOC single point with band energies (7 atoms, 75 k-points, with a search for the band edges over many further k-points): 6 s on 16 vCPUs (AMD EPYC).", "Together these used 5.9 vCPU-minutes.", "Of these, the runs added for a study of the band edges with spin–orbit coupling (methods run: r²SCAN+SOC) used 96 vCPU-seconds.", "A calculation may also rest on runs that weren't added for it."]}}